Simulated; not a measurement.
{"formula": "Co2Ni8Ir", "space_group": "C2/m", "property": "relaxed structure and formation energy", "method": {"name": "r²SCAN", "program": "dft", "known_error": "On magnetic metals in our tests, it missed measured formation enthalpies by 0.08 eV per atom and volumes by 2% on average. Its competing phases and elements may have used any of our builds. Put on one zero, their energies agreed within 0.13 meV per atom in nine of ten, but about one magnetic run in fifty ended in another state."}, "notes": ["A learned potential took the relaxation's first steps, and DFT finished it. No distortion of lower symmetry was looked for, except any that an order of spins or orbitals brings, so the crystal may be unstable against one.", "The values with spin–orbit coupling rest on a further run, with no atom moved and the spins started along c. All the others leave it out.", "The hull is built from a list of measured and predicted phases of these elements, in the same method. Most of those were relaxed by a learned potential and then loosely by DFT, which in a few left the potential's cell as it was.", "In our tests the cohesive energies of 22 transition metals missed by 0.4 eV per atom on average, and a compound carries its elements' errors in proportion.", "The states at the Fermi level are averaged over about 0.1 eV.", "A label such as Ni1 counts that element's sites, in the structure's order.", "The formation energy is relative to ferromagnetic fcc Co (lower in r²SCAN than its usual form), ferromagnetic fcc Ni and fcc Ir.", "Our list of phases has no other structure of this formula, so none was compared.", "r²SCAN puts the magnetic metals Cr, Fe and Co too low in energy beside many of their compounds, so one that has been made can seem unstable, most of all where that element is among its competing phases. In our tests, the formation energies of CoSb, Co₂P, Zr₂Co, HfCo₂, FeGe, FeSi and Cr₃Si lay about 0.1 to 0.2 eV per atom above measured ones, but those of Pt's alloys with Cr or Fe (CrPt₃, FePt, FePt₃ and Fe₃Pt) lay about as far below.", "The magnetic orders were compared without spin–orbit coupling, which is strong on Ir, and can change which is lowest.", "r²SCAN can give a metal moments that are too large, or that the real one lacks, and can choose the wrong order."], "structure": {"cell": {"a": 12.795, "b": 3.503, "c": 5.565, "beta": 104.66}, "sites": [["Co", "4i", 0.274, 0, 0.371], ["Ni", "4i", 0.0927, 0, 0.4539], ["Ni", "4i", 0.1841, 0, 0.9099], ["Ni", "4i", 0.3611, 0, 0.8146], ["Ni", "4i", 0.4515, 0, 0.2789], ["Ir", "2a", 0, 0, 0]], "relaxed_in": "r²SCAN", "before_relaxation": {"source": "a calculated one from the Alexandria database", "space_group": "C2/m", "cell": {"a": 12.874, "b": 3.551, "c": 5.622, "beta": 104.97}, "sites": [["Co", "4i", 0.2739, 0, 0.3695], ["Ni", "4i", 0.0934, 0, 0.4557], ["Ni", "4i", 0.1844, 0, 0.9111], ["Ni", "4i", 0.361, 0, 0.812], ["Ni", "4i", 0.4517, 0, 0.277], ["Ir", "2a", 0, 0, 0]]}}, "values": {"formation_energy_eV_per_atom": 0.002, "energy_above_hull_meV_per_atom": 16, "cohesive_energy_eV_per_atom": 4.89, "band_gap_eV": 0.0, "states_at_fermi_level_per_eV_per_atom": 0.92, "unenhanced_sommerfeld_coefficient_mJ_per_K2_per_mol_of_atoms": 2.16, "density_g_per_cm3": 10.73, "volume_Å3_per_atom": 10.97, "magnetic_order": "ferromagnetic", "kind_of_order_is_decided_in_this_method": true, "net_moment_μB_per_formula_unit": 10.48, "formation_energy_with_spin_orbit_eV_per_atom": 0.0, "band_gap_with_spin_orbit_eV": 0.0, "states_at_fermi_level_with_spin_orbit_per_eV_per_atom": 0.93, "dimensions_of_bonding": 3, "is_polar": false, "nearest_neighbours_Å": {"Co–Ni": 2.44, "Ni–Ni": 2.45, "Ni–Ir": 2.5}, "neighbours": {"Co": "10 Ni at 2.44 to 2.53 Å and 2 Co at 2.44 Å [cuboctahedron]", "Ni1": "8 Ni at 2.45 to 2.55 Å, 3 Co (2 at 2.47 and 1 at 2.48 Å) and 1 Ir at 2.50 Å [cuboctahedron]", "Ni2": "8 Ni at 2.45 to 2.51 Å, 3 Co (2 at 2.49 and 1 at 2.53 Å) and 1 Ir at 2.53 Å [cuboctahedron]", "Ni3": "3 Co (1 at 2.44 and 2 at 2.49 Å), 7 Ni at 2.45 to 2.58 Å and 2 Ir at 2.52 Å [cuboctahedron]", "Ni4": "1 Co at 2.45 Å, 9 Ni at 2.45 to 2.58 Å and 2 Ir at 2.52 Å [cuboctahedron]", "Ir": "12 Ni (2 at 2.50, 8 at 2.52 and 2 at 2.53 Å) [cuboctahedron]"}, "shortest_distances_of_other_pairs_Å": {"Ir–Ir": 3.5, "Co–Ir": 3.59}, "lowest_mixture_of_other_formulas": [{"formula": "CoNi8", "space_group": "I4/mmm", "share_of_atoms": 0.584, "formation_energy_eV_per_atom": -0.007, "structure_is_from": "Alexandria"}, {"formula": "CoNi", "space_group": "Pmma", "share_of_atoms": 0.234, "formation_energy_eV_per_atom": -0.024, "structure_is_from": "our own calculations"}, {"formula": "NiIr", "space_group": "I4_1/amd", "share_of_atoms": 0.182, "formation_energy_eV_per_atom": -0.021, "structure_is_from": "Alexandria"}], "energy_above_that_mixture_meV_per_atom": 16}, "run_times": {"relaxation_and_ground_state": ["The learned potential PET-OMat, first guess at the structure, which DFT may not use (11 atoms): 7 s on 4 vCPUs (Intel Xeon).", "r²SCAN single point, 2 runs (11 atoms): 10 s (80 k-points, spin-polarised) and 20 s (280 k-points, light settings) on 4 vCPUs.", "r²SCAN single point, 48 runs (spin-polarised): from 9 s (11 atoms, 280 k-points, light settings) to 88 s (22 atoms, 378 k-points) on 16 vCPUs, summing to 22 min.", "r²SCAN relaxation, 5 runs (spin-polarised): from 20 s (11 atoms, 336 k-points, 5 steps) to 3.3 min (11 atoms, 336 k-points, 10 steps) on 16 vCPUs, summing to 6.9 min.", "r²SCAN single point, 2 runs (11 atoms, 280 k-points, spin-polarised, light settings): 73 s to 3.3 min each on 16 vCPUs (Intel Xeon).", "r²SCAN single point (22 atoms, 192 k-points, spin-polarised, light settings): 6.5 min on 32 vCPUs (AMD EPYC).", "r²SCAN single point, with its SCF unconverged (22 atoms, 192 k-points, spin-polarised, light settings): 8.6 min on 16 vCPUs (Intel Xeon).", "r²SCAN single point with band energies, 2 runs (11 atoms, 800 k-points, bands at 241 k-points, spin-polarised): 21 to 55 s each on 16 vCPUs.", "r²SCAN single point with density of states (11 atoms, 196 k-points, 1,568-point k-mesh for the density of states, spin-polarised): 40 s on 16 vCPUs (Intel Xeon).", "r²SCAN+SOC single point with density of states (11 atoms, 196 k-points, 1,568-point k-mesh for the density of states): 2.6 min on 16 vCPUs (Intel Xeon).", "Together these used 16 vCPU-hours."]}}